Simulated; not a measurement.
{"formula": "ZnMnIn4S8", "space_group": "Cm", "property": "magnetic ordering temperature, exchange couplings and magnons", "method": {"name": "r²SCAN+rVV10 fit to collinear orders' energies, with a classical Monte Carlo", "program": "The DFT code and UppASD 6.0.2", "known_error": "On insulators in our tests, it came within a quarter of the measured ordering temperature for 8 of 17, and was mostly too high."}, "notes": ["The couplings are from the energies of collinear orders, with the relaxed crystal held. 16 runs were made, in cells of up to 56 atoms. The k-meshes have 60 to 144 points.", "The Curie–Weiss temperature is much rougher than an ordering temperature, and can have the wrong sign where couplings compete.", "A coupling's neighbours are the number of such pairs that an atom of its first site has, on average.", "With the same couplings, quantum spins S would have mean-field and Curie–Weiss temperatures (S + 1)/S times as large as these classical ones.", "For Cr, Mn, Fe and Ni, r²SCAN's couplings are about 1.2 to 2.2 times too strong (judging by Alaei et al., arXiv:2504.15764). Classical spins order too low, which partly hides that in the temperature.", "The remaining notes are on the crystal's structure and ground state.", "Without a U, the gap in r²SCAN+rVV10 of a compound with moments on an open d shell can be several times too narrow.", "r²SCAN+rVV10 can choose the wrong magnetic order, or give one to a crystal that really has none."], "caution": "Some of these results are doubtful; see the notes after them.", "structure": {"cell": {"a": 24.998, "b": 3.879, "c": 6.701, "beta": 95.28}, "sites": [["Zn", "2a", 0, 0, 0], ["Mn", "2a", 0.1474, 0, 0.3855], ["In", "2a", 0.3007, 0, 0.7715], ["In", "2a", 0.4986, 0, 0.5113], ["In", "2a", 0.6453, 0, 0.8917], ["In", "2a", 0.7997, 0, 0.2678], ["S", "2a", 0.0945, 0, 0.0434], ["S", "2a", 0.2037, 0, 0.7354], ["S", "2a", 0.344, 0, 0.4513], ["S", "2a", 0.4657, 0, 0.8435], ["S", "2a", 0.5982, 0, 0.5323], ["S", "2a", 0.7033, 0, 0.2445], ["S", "2a", 0.8449, 0, 0.9515], ["S", "2a", 0.9632, 0, 0.3121]], "relaxed_in": "r²SCAN+rVV10", "starting_structure": "a calculated one from the Materials Project"}, "values": {"neel_temperature_K": 7.7, "mean_field_temperature_K": 23, "curie_weiss_temperature_K": -51, "model_keeps_the_order": true, "magnon_bandwidth_meV": 3.0, "fastest_magnon_speed_km_per_s": 2.4, "mean_spins_with_what_they_induce_μB": {"Mn": 5.0}, "chief_couplings": [{"pair": "Mn–Mn", "distance_Å": 3.88, "neighbours": 2, "spins": "opposed", "J_meV": -2.38}, {"pair": "Mn–Mn", "distance_Å": 6.7, "neighbours": 2, "spins": "parallel", "J_meV": -0.62}, {"pair": "Mn–Mn", "distance_Å": 7.75, "neighbours": 4, "spins": "opposed", "J_meV": -1.22}, {"pair": "Mn–Mn", "distance_Å": 7.75, "neighbours": 2, "spins": "parallel", "J_meV": -1.17}]}, "ground_state": {"method": "r²SCAN+rVV10", "program": "dft", "energy_above_hull_meV_per_atom": 37, "magnetic_order": "antiferromagnetic"}, "notes_on_the_results": {"notes": ["They are fitted to E = −Σ J e·e over pairs of unit vectors, so a positive J favours parallel spins. There are 5 couplings, out to 12.6 Å, which take in those of longer bonds. Of the couplings, 1 is too small to tell from none, and taken as none. The fit misses the energies by 0.04 meV per spin, where those energies span 9.7 meV per spin.", "All of one atom's couplings add up to: Mn +6.07 meV. In such a sum each counts as positive where it favours this order. In the model, parallel spins lie 9.6 meV per spin above this order, with the structure held.", "In the model this order is stable against every small turn, so no spiral, canting or other order lies lower.", "In one direction its order has next to no stiffness, since its layers or chains are hardly coupled or since couplings cancel, and a lone layer or chain of such spins never quite orders. So the Monte Carlo's figure is only an estimate: the temperature at which the order spreads across the finite sample that was simulated, or across one of its layers. Whether and where the real crystal orders would depend on its anisotropy and on quantum fluctuations, which are left out. Couplings that oppose this order cancel 37% of those that favour it. The Monte Carlo's figure is sensitive to errors in that share.", "The magnons are from linear spin-wave theory without anisotropy. The long waves' speed in the slowest direction couldn't be settled."]}, "run_times": {"this_property": ["r²SCAN+rVV10 single point, 16 runs (spin-polarised): from 54 s (28 atoms, 108 k-points) to 8.8 min (56 atoms, 60 k-points) on 16 vCPUs (Intel Xeon), summing to 50 min.", "UppASD, classical Heisenberg Monte Carlo temperature scan with the model's ground state and spin waves (2 spins and 10 couplings per cell, supercells of some thousands of spins): 25 s on 16 vCPUs (AMD EPYC).", "Together these used 13 vCPU-hours."]}}